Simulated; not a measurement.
{"formula": "Fe3Rh", "space_group": "Fm-3m", "property": "plasma frequency and Fermi velocity", "method": {"name": "r²SCAN", "program": "The DFT code and BoltzTraP2 26.3.1", "known_error": "In our tests on 28 metals, its plasma frequencies missed the measured ones by 13% in the median and were mostly too high, most of all in the magnets Fe and FeSn, at 1.7 and 2.6 times the measured."}, "notes": ["BoltzTraP2 interpolated the bands from 328 irreducible k-points. The sums over the Fermi surface are at 300 K, without spin–orbit coupling. The plasma frequency is Drude's, unscreened. All electrons are taken to have one mean free path λ, which isn't calculated. Correlations that make electrons heavier are left out.", "These are the figures of the magnetic order that is given, and can change much with that order.", "The remaining notes are on the crystal's structure and ground state.", "r²SCAN puts the magnetic metals Cr, Fe and Co too low in energy beside many of their compounds, so one that has been made can seem unstable, most of all where that element is among its competing phases.", "r²SCAN can give a metal moments that are too large, or that the real one lacks, and can choose the wrong order."], "caution": "The crystal's structure or ground state is in some doubt; see the notes after the results.", "structure": {"cell": {"a": 5.862}, "sites": [["Fe", "4a", 0, 0, 0], ["Fe", "8c", 0.25, 0.25, 0.25], ["Rh", "4b", 0.5, 0.5, 0.5]], "relaxed_in": "r²SCAN", "starting_structure": "a calculated one from the Open Quantum Materials Database"}, "values": {"plasma_frequency_eV": 5.57, "rms_fermi_velocity_1e5_m_per_s": 7.23, "resistivity_times_mean_free_path_1e-16_ohm_m2": 13.1, "spin_polarisation_of_current_percent": 47}, "ground_state": {"method": "r²SCAN", "program": "dft", "energy_above_hull_meV_per_atom": 23, "magnetic_order": "ferromagnetic"}, "notes_on_the_results": {"notes": ["The mean plasma frequency is 4.78 eV for the majority spin and 2.86 eV for the minority spin, which add in squares. In these sums the two spins have 0.09 and 0.19 states per eV and atom, with root-mean-square velocities of 11.0 and 4.50 × 10⁵ m/s. With one relaxation time, the current's spin polarisation is 47%, in favour of the majority spin.", "The remaining notes are on the crystal's structure and ground state.", "The crystal lies 23 meV per atom above another structure of this formula, one from Alexandria in space group P4/mmm.", "The ground state leaves out spin–orbit coupling, which is strong on Rh, and can change or remove the moments, and with them the order and any gap."]}, "run_times": {"this_property": ["r²SCAN single point with band energies, 5 runs (4 atoms, 16×16×16 k-mesh, spin-polarised): from 16 s (bands at 56 k-points) to 33 s (bands at 320 k-points) on 4 vCPUs (Intel Xeon), summing to 2.1 min.", "BoltzTraP2, band interpolation and Boltzmann transport, 3 runs (4 atoms): from 16 s (11 bands, 145 irreducible k-points) to 20 s (11 bands, 328 irreducible k-points) on 4 vCPUs (AMD EPYC), summing to 53 s.", "Together these used 12 vCPU-minutes."]}}